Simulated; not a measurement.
{"formula": "C12H14F3NO4SSn", "space_group": "P-1", "property": "Bader charges", "method": {"name": "r²SCAN+rVV10, with Bader's analysis of the density", "program": "our DFT code", "known_error": "In our tests on over 100 crystals, our DFT code's and VASP's mean charges of an element differed by 0.01 e in the median, and by about 0.3 e at most, in perchlorates, where our DFT code's match a calculation with all the electrons."}, "notes": ["Sites are numbered by element in the order of the structure's list, and are given only where an element's atoms differ by 0.05 e or more.", "A Bader charge is not an oxidation state: in a salt it's usually smaller, and in an alloy it also counts how the atoms share the space.", "Our own script averages the atoms' charges, and gives any maximum of the density on a bond between two like atoms of a non-metal or metalloid to those atoms.", "The values leave out spin–orbit coupling.", "The remaining notes are on the crystal's structure and ground state.", "In a crystal of molecules, the gap in r²SCAN+rVV10 was typically 35 to 45% narrower than by G₀W₀ in our tests."], "caution": "The crystal's structure or ground state is in some doubt; see the notes after the results.", "structure": {"cell": {"a": 6.033, "b": 9.716, "c": 13.446, "alpha": 78.25, "beta": 78.42, "gamma": 72.93}, "sites": [["N", "2i", 0.1078, 0.2756, 0.3027], ["H", "2i", 0.0397, 0.5875, 0.9366], ["H", "2i", 0.031, 0.2422, 0.0213], ["H", "2i", 0.1058, 0.7402, 0.8516], ["H", "2i", 0.1154, 0.4693, 0.7811], ["H", "2i", 0.2069, 0.4459, 0.1919], ["H", "2i", 0.1834, 0.4212, 0.4907], ["H", "2i", 0.1865, 0.6278, 0.3625], ["H", "2i", 0.3199, 0.1376, 0.1429], ["H", "2i", 0.3926, 0.4173, 0.0042], ["H", "2i", 0.4351, 0.2977, 0.2316], ["H", "2i", 0.3825, 0.7296, 0.9478], ["H", "2i", 0.4537, 0.2453, 0.9654], ["H", "2i", 0.4869, 0.3271, 0.7541], ["H", "2i", 0.4906, 0.2267, 0.5319], ["Sn", "2i", 0.2597, 0.0721, 0.4001], ["C", "2i", 0.0229, 0.2948, 0.0867], ["C", "2i", 0.0219, 0.1316, 0.8352], ["C", "2i", 0.1155, 0.6564, 0.6693], ["C", "2i", 0.2281, 0.517, 0.7192], ["C", "2i", 0.232, 0.7361, 0.5795], ["C", "2i", 0.2576, 0.3272, 0.2123], ["C", "2i", 0.2639, 0.256, 0.1193], ["C", "2i", 0.3488, 0.4234, 0.441], ["C", "2i", 0.3501, 0.5435, 0.3663], ["C", "2i", 0.443, 0.2997, 0.0304], ["C", "2i", 0.4549, 0.4311, 0.7035], ["C", "2i", 0.4658, 0.6966, 0.5347], ["O", "2i", 0.1008, 0.8584, 0.5373], ["O", "2i", 0.1545, 0.9437, 0.2988], ["O", "2i", 0.1637, 0.175, 0.6369], ["O", "2i", 0.2483, 0.9238, 0.7293], ["S", "2i", 0.0815, 0.0639, 0.7113], ["F", "2i", 0.0865, 0.9513, 0.0918], ["F", "2i", 0.1129, 0.731, 0.1715], ["F", "2i", 0.2249, 0.1289, 0.8623]], "relaxed_in": "r²SCAN+rVV10", "starting_structure": "a measured one from the Crystallography Open Database"}, "values": {"mean_charges_e": {"N": -1.33, "H": 0.03, "Sn": 1.44, "C": 0.28, "O": -1.36, "S": 3.47, "F": -0.67}, "charges_of_unlike_sites_e": {"H1": -0.01, "H2": 0.0, "H3": 0.03, "H4": 0.06, "H5": 0.01, "H6": 0.05, "H7": 0.08, "H8": 0.01, "H9": 0.0, "H10": 0.04, "H11": 0.02, "H12": 0.01, "H13": 0.07, "H14": 0.09, "C1": -0.03, "C2": 1.83, "C3": 0.6, "C4": -0.03, "C5": 0.69, "C6": 0.35, "C7": 0.07, "C8": -0.02, "C9": -0.01, "C10": -0.02, "C11": -0.01, "C12": -0.03, "O1": -1.25, "O2": -1.4, "O3": -1.39, "O4": -1.39}, "mean_basin_volumes_Å3": {"N": 12.2, "H": 6.7, "Sn": 23.6, "C": 9.1, "O": 16.4, "S": 4.8, "F": 15.3}}, "ground_state": {"method": "r²SCAN+rVV10", "program": "our DFT code", "energy_above_hull_meV_per_atom": 294, "magnetic_order": "none"}, "notes_on_the_results": {"notes": ["The basins leave out 3% of the cell, where the density is under 0.001 electrons per bohr³.", "The remaining notes are on the crystal's structure and ground state.", "The crystal's relaxation moved far from the starting structure."]}, "run_times": {"this_property": ["Our DFT code, r²SCAN+rVV10 single point with Bader charges (72 atoms, 64 k-points): 63 s on 16 vCPUs (Intel Xeon)."]}}